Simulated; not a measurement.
{"formula": "C9H6DyN3O7", "space_group": "P-1", "property": "electric field gradients and quadrupole couplings", "method": {"name": "r²SCAN+rVV10", "program": "our DFT code", "known_error": "In our tests on 74 crystals, 83 quadrupole couplings of various elements lay typically 10% from the measured ones, and within 25% four times in five, though small ones can be far off."}, "notes": ["The gradients are for atoms at rest. Vzz is the tensor's principal value of largest size. A coupling is the size of eQVzz/h, for the isotope's tabulated quadrupole moment Q (Stone, IAEA, INDC(NDS)-0833, 2021). A site's number counts its element's sites in the structure's order.", "Our tests had no ²H, and no ¹⁴N in a molecule. Where water or a CH₃, NH₃ or NH₄ group turns, a measured coupling is an average, and can be far smaller.", "Any hyperfine field from the 4f moments of Dy is left out.", "The remaining notes are on the crystal's structure and ground state.", "Dy is calculated as trivalent, with its 4f electrons held in the core, so their moment and levels are left out. Its PAW file is pslibrary's, regenerated with an added f projector that was set by agreement with VASP.", "The gap in r²SCAN+rVV10 is usually too narrow, but the 4f levels that are left out, above all Pr's and Tb's, can really lie inside a wide gap, and make the real one narrower still."], "caution": "Some of these results are doubtful; see the notes after them.", "values": {"sites": {"Dy": {"Vzz_1e21_V_per_m2": null}, "C1": {"Vzz_1e21_V_per_m2": -1.81, "asymmetry": 0.92}, "C2": {"Vzz_1e21_V_per_m2": 3.85, "asymmetry": 0.28}, "C3": {"Vzz_1e21_V_per_m2": 2.59, "asymmetry": 0.69}, "C4": {"Vzz_1e21_V_per_m2": 2.6, "asymmetry": 0.79}, "C5": {"Vzz_1e21_V_per_m2": 2.37, "asymmetry": 0.36}, "C6": {"Vzz_1e21_V_per_m2": 4.55, "asymmetry": 0.2}, "C7": {"Vzz_1e21_V_per_m2": 3.45, "asymmetry": 0.6}, "C8": {"Vzz_1e21_V_per_m2": 3.27, "asymmetry": 0.17}, "C9": {"Vzz_1e21_V_per_m2": 3.7, "asymmetry": 0.27}, "O1": {"Vzz_1e21_V_per_m2": 13.5, "asymmetry": 0.29, "isotope": "17O", "quadrupole_coupling_size_MHz": 8.35, "highest_NQR_line_MHz": 2.46}, "O2": {"Vzz_1e21_V_per_m2": -12.5, "asymmetry": 0.45, "isotope": "17O", "quadrupole_coupling_size_MHz": 7.73, "highest_NQR_line_MHz": 2.24}, "O3": {"Vzz_1e21_V_per_m2": -12.5, "asymmetry": 0.85, "isotope": "17O", "quadrupole_coupling_size_MHz": 7.75, "highest_NQR_line_MHz": 2.1}, "O4": {"Vzz_1e21_V_per_m2": -10.9, "asymmetry": 0.76, "isotope": "17O", "quadrupole_coupling_size_MHz": 6.77, "highest_NQR_line_MHz": 1.86}, "O5": {"Vzz_1e21_V_per_m2": -12.1, "asymmetry": 0.53, "isotope": "17O", "quadrupole_coupling_size_MHz": 7.48, "highest_NQR_line_MHz": 2.14}, "O6": {"Vzz_1e21_V_per_m2": -12.1, "asymmetry": 0.52, "isotope": "17O", "quadrupole_coupling_size_MHz": 7.48, "highest_NQR_line_MHz": 2.14}, "O7": {"Vzz_1e21_V_per_m2": -13.3, "asymmetry": 0.76, "isotope": "17O", "quadrupole_coupling_size_MHz": 8.26, "highest_NQR_line_MHz": 2.27}, "N1": {"Vzz_1e21_V_per_m2": -9.34, "asymmetry": 0.84, "Vzz_axis": "at 42° to its shortest bond (to C)", "isotope": "14N", "quadrupole_coupling_size_MHz": 4.62, "highest_NQR_line_MHz": 4.44}, "N2": {"Vzz_1e21_V_per_m2": 6.34, "asymmetry": 0.97, "isotope": "14N", "quadrupole_coupling_size_MHz": 3.14, "highest_NQR_line_MHz": 3.12}, "N3": {"Vzz_1e21_V_per_m2": -7.9, "asymmetry": 0.15, "Vzz_axis": "at 57° to its shortest bond (to C)", "isotope": "14N", "quadrupole_coupling_size_MHz": 3.91, "highest_NQR_line_MHz": 3.07}, "H1": {"Vzz_1e21_V_per_m2": 2.69, "asymmetry": 0.23, "isotope": "2H", "quadrupole_coupling_size_MHz": 0.186, "highest_NQR_line_MHz": 0.15}, "H2": {"Vzz_1e21_V_per_m2": 2.79, "asymmetry": 0.03, "isotope": "2H", "quadrupole_coupling_size_MHz": 0.193, "highest_NQR_line_MHz": 0.146}, "H3": {"Vzz_1e21_V_per_m2": 2.8, "asymmetry": 0.07, "isotope": "2H", "quadrupole_coupling_size_MHz": 0.194, "highest_NQR_line_MHz": 0.149}, "H4": {"Vzz_1e21_V_per_m2": 3.59, "asymmetry": 0.13, "isotope": "2H", "quadrupole_coupling_size_MHz": 0.248, "highest_NQR_line_MHz": 0.194}, "H5": {"Vzz_1e21_V_per_m2": 2.73, "asymmetry": 0.05, "isotope": "2H", "quadrupole_coupling_size_MHz": 0.188, "highest_NQR_line_MHz": 0.144}, "H6": {"Vzz_1e21_V_per_m2": 3.34, "asymmetry": 0.14, "isotope": "2H", "quadrupole_coupling_size_MHz": 0.23, "highest_NQR_line_MHz": 0.181}}}, "structure": {"cell": {"a": 6.988, "b": 7.724, "c": 10.147, "alpha": 92.06, "beta": 101.42, "gamma": 102.42}, "sites": [["Dy", "2i", 0.2141, 0.206, 0.0772], ["C", "2i", 0.0554, 0.8799, 0.2356], ["C", "2i", 0.0912, 0.5501, 0.9732], ["C", "2i", 0.1516, 0.7525, 0.4906], ["C", "2i", 0.1675, 0.0041, 0.3492], ["C", "2i", 0.2116, 0.9421, 0.4769], ["C", "2i", 0.3052, 0.0649, 0.5873], ["C", "2i", 0.3125, 0.292, 0.433], ["C", "2i", 0.3527, 0.2429, 0.5653], ["C", "2i", 0.4982, 0.0487, 0.9348], ["O", "2i", 0.0083, 0.9405, 0.1184], ["O", "2i", 0.0711, 0.684, 0.9109], ["O", "2i", 0.1844, 0.6814, 0.5994], ["O", "2i", 0.246, 0.4881, 0.9974], ["O", "2i", 0.4044, 0.1702, 0.9212], ["O", "2i", 0.4117, 0.0036, 0.1484], ["O", "2i", 0.474, 0.6105, 0.8081], ["N", "2i", 0.0003, 0.7103, 0.2503], ["N", "2i", 0.0528, 0.6539, 0.3747], ["N", "2i", 0.2229, 0.1768, 0.3268], ["H", "2i", -0.0133, 0.5224, 0.3809], ["H", "2i", 0.339, 0.0205, 0.6873], ["H", "2i", 0.3535, 0.43, 0.4114], ["H", "2i", 0.3794, 0.6603, 0.7449], ["H", "2i", 0.4185, 0.3426, 0.6494], ["H", "2i", 0.3975, 0.5545, 0.8731]], "relaxed_in": "r²SCAN+rVV10", "starting_structure": "a measured one from the Crystallography Open Database"}, "ground_state": {"method": "r²SCAN+rVV10", "program": "our DFT code", "energy_above_hull_meV_per_atom": 174, "magnetic_order_without_4f_moments": "none"}, "notes_on_the_results": {"notes": ["In 10²¹ V/m², Vzz comes out as +11.3 (asymmetry 0.49) at Dy. That isn't given as a value, since the 4f electrons are frozen as a round shell, which leaves out their own gradient.", "By Löwdin's projections, N1's p orbital along the axis of Vzz holds 1.56 electrons, and the two across it 1.13 each on average; N2's p orbital along the axis of Vzz holds 1.08 electrons, and the two across it 1.41 each on average; N3's p orbital along the axis of Vzz holds 1.55 electrons, and the two across it 1.17 each on average. These counts move charge from anions to cations, so they compare only between sites with like neighbours, and to about 0.03 electron. In our tests such counts followed large changes of a gradient, but not always those of about 10%.", "Where the asymmetry is near 1, Vzz's sign and axis say little.", "The remaining notes are on the crystal's structure and ground state.", "Its volume ends 5% smaller than in the measured structure from which it began. The calculation leaves out thermal and zero-point expansion."]}, "run_times": {"this_property": ["Our DFT code, r²SCAN+rVV10 single point with electric field gradients (52 atoms, 80 k-points): 33 s on 16 vCPUs (AMD EPYC).", "Our DFT code, r²SCAN+rVV10 single point (52 atoms, 80 k-points): 51 s on 16 vCPUs (AMD EPYC).", "Together these used 22 vCPU-minutes."]}}